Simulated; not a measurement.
{"formula": "LiInSe2", "space_group": "I-42d", "property": "dielectric response", "method": {"name": "r²SCAN perturbation theory for the field, and r²SCAN+rVV10 finite displacements for the vibrations, at 0 K", "program": "dft", "known_error": "In our tests against measurements, in r²SCAN, electronic permittivities of main-group and closed-shell compounds were typically 4% too high (65 crystals), and static ones under 20 were 4% off (85, mostly measured at room temperature)."}, "notes": ["The indices and the reflectance, at normal incidence, hold well below the gap and above the vibrations, and the polarisability is by Clausius and Mossotti's relation. A single permittivity is a mean over directions, and the single index and the reflectance follow from the mean electronic permittivity. The principal indices are listed lowest first, and the birefringence is their spread.", "Tensors have x along a and y in the plane of a and b, and a Born tensor is that of the atom at its site's listed position, with a row for each direction of the field.", "The listed frequencies are harmonic, at Γ and transverse, with each degenerate set given once. Stability away from Γ wasn't calculated.", "The static permittivity is for a cell that keeps its shape, so it leaves out any part from a piezoelectric strain.", "The remaining notes are on the crystal's structure and ground state.", "The gap in r²SCAN+rVV10 is typically 20 to 30% too narrow, by our tests."], "structure": {"cell": {"a": 5.948, "c": 11.687}, "sites": [["Li", "4a", 0, 0, 0], ["In", "4b", 0, 0, 0.5], ["Se", "8d", 0.241, 0.25, 0.125]], "relaxed_in": "r²SCAN+rVV10", "starting_structure": "a calculated one from the Materials Project"}, "values": {"static_permittivity": 8.22, "electronic_permittivity": 5.37, "ionic_permittivity": 2.85, "refractive_index": 2.32, "principal_refractive_indices": [2.293, 2.293, 2.364], "birefringence": 0.071, "reflectance_below_the_gap": 0.158, "electronic_polarisability_Å3_per_formula_unit": 14.6, "static_permittivity_tensor": [[7.76, 0, 0], [0, 7.76, 0], [0, 0, 9.13]], "electronic_permittivity_tensor": [[5.26, 0, 0], [0, 5.26, 0], [0, 0, 5.59]], "born_charges_e": [{"site": "Li", "mean": 1.0, "tensor": [[1.07, 0.2, 0], [-0.2, 1.07, 0], [0, 0, 0.88]]}, {"site": "In", "mean": 2.74, "tensor": [[2.59, -0.59, 0], [0.59, 2.59, 0], [0, 0, 3.04]]}, {"site": "Se", "mean": -1.87, "tensor": [[-1.68, 0, 0], [0, -1.98, 0.45], [0, 0.41, -1.96]]}], "infrared_active_frequencies_cm-1": [63, 80, 84, 202, 206, 211, 335, 340, 344], "permittivity_that_each_adds": [0.0, 0.51, 0.24, 0.74, 0.49, 0.15, 0.04, 0.51, 0.19], "other_optical_frequencies_cm-1": [90, 125, 162, 192, 206, 359], "highest_polar_longitudinal_frequency_cm-1": 369}, "measured": ["Measured on LiInSe2 (Pna21): refractive index 2.3486 (single crystal, at 1000 nm, greatest principal value, as-grown crystal, n_Z).", "Measured on LiInSe2 (Pna21): refractive index 2.4118 (single crystal, at 600 nm, least principal value, as-grown crystal, n_X).", "Measured on LiInSe2 (Pna21): refractive index 2.4422 (single crystal, at 650 nm, greatest principal value, as-grown crystal, n_Z).", "Measured on LiInSe2 (orthorhombic, Pna21): static permittivity 8.5."], "ground_state": {"method": "r²SCAN+rVV10", "program": "dft", "energy_above_hull_meV_per_atom": 0, "magnetic_order": "none"}, "notes_on_the_results": {"notes": ["Of the 2.85 that the ions add to the mean permittivity, 0.74 comes from the vibration at 202 cm⁻¹ (kinetic energy 53% In and 46% Se), 0.51 from that at 340 cm⁻¹ (94% Li) and 0.51 from that at 80 cm⁻¹ (66% Se and 28% In). The polar vibrations' mean frequency, weighted by what each adds and taken over inverse squares, is 137 cm⁻¹.", "The lowest optical vibration's kinetic energy is 58% Se and 39% In, and the highest one's 96% Li."]}, "run_times": {"this_property": ["r²SCAN+rVV10 finite-difference Γ-point phonons with their ground state (8 atoms, 75 k-points): 32 s on 16 vCPUs (AMD EPYC).", "r²SCAN DFPT permittivity and Born charges with their ground state (8 atoms, 75 k-points, further k-points of its own for the field's response): 53 s on 4 vCPUs (AMD EPYC).", "Together these used 12 vCPU-minutes."]}}